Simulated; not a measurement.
{"material": "amorphous Zr₀.₇Si₀.₃O₂ on Si", "family": "amorphous oxides melted in DFT on cubic channels", "design": {"channel": "Si", "host": "Zr", "guest": "Si", "share": 0.3, "nitrogen": 0}, "what": "one periodic stack of amorphous Zr₀.₇Si₀.₃O₂ and Si(001), with two interfaces", "formula": "Zr28O96Si100", "method": "A stack is periodic, with two abrupt interfaces on Si(001), and has no native oxide, interlayer, hydrogen or fixed charge. The insulator has just enough extra anions to take the electrons of the faces' cut bonds. The insulator was first melted and quenched between the faces by the learned potential PET-MAD. It was melted again by Langevin dynamics in r²SCAN (420 eV, Γ point, steps of 3 fs, every mass set to 25 u), for 3.6 ps at 4500 K, and cooled over 8.1 ps. The channel was held as the potential had left it, and its outer three planes were freed below 1100 K. Then r²SCAN relaxed it for up to about eight steps at one k-point, with the channel's inner planes held, and lined up the two sides by the potentials at their atoms. The insulator's edges are medians over 6 cells of the glass alone, which PET-MAD quenched and r²SCAN relaxed. They are from PBE0 with 1/ε∞ of exact exchange, in one snapshot of PET-MAD's zero-point and 300 K vibrations. The channel's edges are HSE06's at r²SCAN's lattice, with the valence edge raised as spin–orbit coupling raises r²SCAN's. The code is our DFT code, but for the channel's lattice and spin–orbit shift and the glass's ε∞, which are VASP's.", "check_against_measurements": {"summary": "This method failed its check, on eight pairs whose measured values were already known, all by internal photoemission in one group. The insulator's conduction edge over the channel's valence edge was 0.46 eV off about its mean miss (root mean square), where 0.35 was asked. The same stacks gave about 0.6 without the DFT melt, and one value for every pair would give 0.22. The edge lay 0.4 eV too low on silicon, on average, with ZrO₂'s 0.9 eV too low, and 0.4 eV too high on Ge and GaAs. Barriers for holes weren't scored. The channel's gap, which the barrier for electrons subtracts, is unchecked, as are the density, the permittivity and the bonds.", "properties": {}}, "caveats": ["The channel's faces keep much of the shape that the potential gave them. In trials, about three quarters of silicon's bonds to the insulator outlasted the DFT melt, and a third of Ge's and GaAs's. A silica-rich glass may melt only in part, as half or more of a silica layer's bonds outlasted it too.", "A stack has a gap if r²SCAN gives it over 0.3 eV at its one k-point. The others are averaged in, and the mean is unsound if they are the majority.", "By our own rule, a cell is partly crystallised if its cations' strongest Bragg peak is over half a perfect crystal's. Glassy ones have 0.15 to 0.4 of it, and some lie between.", "The hybrid's gaps of these glasses can miss those of real films by about 2 eV either way. Silica's is 9.9 eV against a measured 8.9 (Afanas'ev and Stesmans, 2000)."], "against_photoemission": "This very pair wasn't compared. In the check's ZrO₂ on Si, the insulator's conduction edge over the channel's valence edge is 0.56 eV below the median of 3 series of measurements (whose values span 1.0 eV), and the barrier for holes is 0.21 eV above the median of 3 series of measurements (whose values span 0.6 eV). This design may miss by another amount.", "this_stack": {"electron_barrier_ev": 1.776, "hole_barrier_ev": 3.333, "r2scan_gap_at_one_k_point_ev": 1.275}, "mean_of_all_stacks": {"electron_barrier_ev": 1.53, "hole_barrier_ev": 3.577, "percent_with_a_gap": 100.0}, "partly_crystallised": false, "strongest_bragg_peak_of_the_cations": 0.236, "mean_atom_of_the_channel_faces": {"bonds_to_insulator_anions": 2.0, "bonds_to_insulator_cations": 0.0, "bonds_along_the_face": 0.0, "share_with_under_four_bonds": 0.0}, "largest_force_left_ev_angstrom": 0.038, "without_the_dft_melt": {"electron_barrier_ev": null, "hole_barrier_ev": null, "why_null": "On silicon, melts by this potential put the conduction edges of Al₂O₃, AlN and ZrO₂ 0.9 to 1.7 eV below those from internal photoemission, so such melts' barriers are left null where the cations are mostly Al or mostly Zr."}, "share_of_face_bonds_that_outlasted_the_dft_melt": 0.69, "share_of_insulator_bonds_that_outlasted_it": 0.16, "oxygen_oxygen_bonds": 0, "structure_from_learned_potential": {"lattice_angstrom": [[10.88, 0.0, 0.0], [0.0, 10.88, 0.0], [0.0, 0.0, 32.104]], "sites_fractional": [["Si", 0.9939, 0.9662, 0.4233], ["Si", 0.2541, 0.2868, 0.4309], ["Si", 0.0092, 0.5251, 0.4249], ["Si", 0.2223, 0.723, 0.4183], ["Si", 0.5128, 0.0196, 0.4203], ["Si", 0.7267, 0.2241, 0.4243], ["Si", 0.4701, 0.4854, 0.4245], ["Si", 0.7793, 0.7708, 0.4206], ["Si", 0.117, 0.3787, 0.3835], ["Si", 0.3611, 0.1326, 0.3855], ["Si", 0.1208, 0.8659, 0.3761], ["Si", 0.3697, 0.6189, 0.379], ["Si", 0.6205, 0.3746, 0.3847], ["Si", 0.88, 0.1202, 0.3849], ["Si", 0.6244, 0.8736, 0.3816], ["Si", 0.8758, 0.626, 0.3787], ["Si", 0.9985, 0.2477, 0.3409], ["Si", 0.2491, 0.0016, 0.3398], ["Si", 0.9966, 0.7458, 0.3353], ["Si", 0.2442, 0.4952, 0.3382], ["Si", 0.4954, 0.2494, 0.3408], ["Si", 0.7519, 0.0006, 0.3398], ["Si", 0.4989, 0.7479, 0.3395], ["Si", 0.7456, 0.4971, 0.3402], ["Si", 0.125, 0.125, 0.2965], ["Si", 0.375, 0.375, 0.2965], ["Si", 0.125, 0.625, 0.2965], ["Si", 0.375, 0.875, 0.2965], ["Si", 0.625, 0.125, 0.2965], ["Si", 0.875, 0.375, 0.2965], ["Si", 0.625, 0.625, 0.2965], ["Si", 0.875, 0.875, 0.2965], ["Si", 0.0, 0.0, 0.2542], ["Si", 0.25, 0.25, 0.2542], ["Si", 0.0, 0.5, 0.2542], ["Si", 0.25, 0.75, 0.2542], ["Si", 0.5, 0.0, 0.2542], ["Si", 0.75, 0.25, 0.2542], ["Si", 0.5, 0.5, 0.2542], ["Si", 0.75, 0.75, 0.2542], ["Si", 0.125, 0.375, 0.2118], ["Si", 0.375, 0.125, 0.2118], ["Si", 0.125, 0.875, 0.2118], ["Si", 0.375, 0.625, 0.2118], ["Si", 0.625, 0.375, 0.2118], ["Si", 0.875, 0.125, 0.2118], ["Si", 0.625, 0.875, 0.2118], ["Si", 0.875, 0.625, 0.2118], ["Si", 0.0, 0.25, 0.1694], ["Si", 0.25, 0.0, 0.1694], ["Si", 0.0, 0.75, 0.1694], ["Si", 0.25, 0.5, 0.1694], ["Si", 0.5, 0.25, 0.1694], ["Si", 0.75, 0.0, 0.1694], ["Si", 0.5, 0.75, 0.1694], ["Si", 0.75, 0.5, 0.1694], ["Si", 0.125, 0.125, 0.1271], ["Si", 0.375, 0.375, 0.1271], ["Si", 0.125, 0.625, 0.1271], ["Si", 0.375, 0.875, 0.1271], ["Si", 0.625, 0.125, 0.1271], ["Si", 0.875, 0.375, 0.1271], ["Si", 0.625, 0.625, 0.1271], ["Si", 0.875, 0.875, 0.1271], ["Si", 0.0012, 0.0023, 0.0822], ["Si", 0.2512, 0.2507, 0.0841], ["Si", 0.9955, 0.5046, 0.0874], ["Si", 0.249, 0.7541, 0.0841], ["Si", 0.5029, 0.9998, 0.0865], ["Si", 0.7482, 0.2559, 0.0828], ["Si", 0.5017, 0.5, 0.0817], ["Si", 0.7504, 0.7519, 0.083], ["Si", 0.1226, 0.3863, 0.0467], ["Si", 0.3862, 0.1256, 0.0437], ["Si", 0.1332, 0.8828, 0.0385], ["Si", 0.3774, 0.6335, 0.0413], ["Si", 0.6318, 0.3828, 0.0356], ["Si", 0.8835, 0.1407, 0.0406], ["Si", 0.6272, 0.8846, 0.0418], ["Si", 0.8804, 0.6259, 0.0419], ["Si", 0.99, 0.2924, 0.9986], ["Si", 0.2839, 0.993, 0.9974], ["Si", 0.0312, 0.7256, 0.0009], ["Si", 0.2316, 0.52, 0.0031], ["Si", 0.5265, 0.2248, 0.9977], ["Si", 0.744, 0.0273, 0.0013], ["Si", 0.4812, 0.7813, 0.9995], ["Si", 0.7805, 0.4959, 0.9925], ["Zr", 0.595, 0.4657, 0.5801], ["Zr", 0.2038, 0.6797, 0.672], ["Si", 0.1541, 0.2496, 0.8438], ["O", 0.8796, 0.1908, 0.7975], ["Zr", 0.5594, 0.1834, 0.6016], ["O", 0.6308, 0.0181, 0.5233], ["O", 0.214, 0.0941, 0.6286], ["O", 0.0004, 0.0331, 0.6833], ["O", 0.1732, 0.4928, 0.7149], ["O", 0.8163, 0.9651, 0.9627], ["O", 0.6676, 0.5708, 0.8676], ["O", 0.5654, 0.8126, 0.6625], ["O", 0.5502, 0.1626, 0.6657], ["Si", 0.6684, 0.43, 0.8547], ["Zr", 0.2956, 0.4668, 0.5824], ["Si", 0.3609, 0.2502, 0.7726], ["Zr", 0.6596, 0.7003, 0.9108], ["O", 0.2757, 0.7939, 0.4582], ["O", 0.4429, 0.5331, 0.5553], ["O", 0.0081, 0.9602, 0.9113], ["Zr", 0.0314, 0.8375, 0.7741], ["O", 0.3975, 0.8799, 0.7971], ["Zr", 0.4881, 0.9832, 0.6761], ["O", 0.8314, 0.2282, 0.6761], ["Zr", 0.4126, 0.9163, 0.8575], ["O", 0.9949, 0.9202, 0.8339], ["O", 0.2542, 0.2351, 0.8062], ["O", 0.0032, 0.1824, 0.6092], ["Zr", 0.2804, 0.9562, 0.5911], ["O", 0.1709, 0.5782, 0.5635], ["O", 0.7592, 0.9589, 0.6697], ["O", 0.9409, 0.5748, 0.706], ["O", 0.1645, 0.75, 0.8033], ["O", 0.7672, 0.2583, 0.4712], ["Si", 0.8986, 0.8792, 0.9318], ["Zr", 0.8533, 0.5893, 0.6484], ["Zr", 0.8065, 0.5832, 0.7492], ["O", 0.6574, 0.2892, 0.5515], ["O", 0.6206, 0.118, 0.4316], ["O", 0.4856, 0.0753, 0.878], ["O", 0.9564, 0.4184, 0.645], ["O", 0.9353, 0.1035, 0.5174], ["Zr", 0.3107, 0.7456, 0.7691], ["O", 0.5966, 0.5805, 0.6291], ["O", 0.4607, 0.2436, 0.9522], ["O", 0.638, 0.3289, 0.8894], ["O", 0.5509, 0.7249, 0.9606], ["O", 0.0377, 0.658, 0.6378], ["Zr", 0.6599, 0.3038, 0.691], ["O", 0.6675, 0.329, 0.6274], ["O", 0.087, 0.1216, 0.856], ["O", 0.5189, 0.5707, 0.4631], ["O", 0.1681, 0.2974, 0.6632], ["Si", 0.4929, 0.5004, 0.7853], ["Zr", 0.0707, 0.7303, 0.5791], ["O", 0.561, 0.4159, 0.8192], ["O", 0.4535, 0.0218, 0.61], ["O", 0.735, 0.4772, 0.6911], ["O", 0.8903, 0.7102, 0.7776], ["O", 0.1832, 0.8385, 0.5428], ["O", 0.4001, 0.6071, 0.7971], ["O", 0.2545, 0.0792, 0.9578], ["O", 0.4986, 0.4191, 0.6881], ["O", 0.8803, 0.8727, 0.4374], ["Zr", 0.2373, 0.9337, 0.4956], ["O", 0.459, 0.9703, 0.4658], ["O", 0.7738, 0.1226, 0.5928], ["O", 0.1333, 0.9929, 0.7569], ["O", 0.8028, 0.4002, 0.8336], ["O", 0.692, 0.1846, 0.7424], ["Zr", 0.8497, 0.3094, 0.6078], ["Zr", 0.0799, 0.2069, 0.5257], ["O", 0.8022, 0.4923, 0.5905], ["O", 0.9432, 0.4869, 0.4682], ["O", 0.5254, 0.7974, 0.8797], ["Zr", 0.8845, 0.1189, 0.7295], ["O", 0.1334, 0.6234, 0.9854], ["O", 0.038, 0.225, 0.7305], ["O", 0.6021, 0.5545, 0.7544], ["O", 0.5574, 0.9889, 0.7329], ["O", 0.3681, 0.3834, 0.4412], ["O", 0.9285, 0.3341, 0.5458], ["Si", 0.5231, 0.9231, 0.5106], ["O", 0.3183, 0.9684, 0.6914], ["O", 0.3792, 0.6588, 0.7065], ["O", 0.2297, 0.9273, 0.872], ["O", 0.8772, 0.9683, 0.7643], ["O", 0.0455, 0.342, 0.8274], ["O", 0.2821, 0.4294, 0.9671], ["O", 0.38, 0.8838, 0.9831], ["Zr", 0.1746, 0.0783, 0.7077], ["O", 0.6801, 0.5568, 0.5236], ["O", 0.1546, 0.7661, 0.7229], ["Si", 0.7164, 0.8176, 0.6647], ["O", 0.093, 0.9929, 0.4606], ["O", 0.2412, 0.7996, 0.6238], ["Si", 0.0918, 0.9757, 0.8696], ["O", 0.7317, 0.6888, 0.46], ["Si", 0.9098, 0.3362, 0.8068], ["O", 0.7656, 0.0949, 0.8818], ["Zr", 0.6124, 0.1604, 0.908], ["O", 0.4796, 0.1692, 0.7824], ["Si", 0.6169, 0.6502, 0.4897], ["Zr", 0.8326, 0.0332, 0.8286], ["O", 0.1828, 0.3021, 0.5783], ["Zr", 0.7619, 0.1545, 0.5238], ["O", 0.564, 0.7797, 0.5071], ["Si", 0.5968, 0.0872, 0.7671], ["O", 0.4463, 0.3213, 0.5948], ["O", 0.8798, 0.3843, 0.9822], ["O", 0.3066, 0.221, 0.7257], ["O", 0.7326, 0.7074, 0.7005], ["O", 0.938, 0.664, 0.5425], ["Zr", 0.2565, 0.2615, 0.9424], ["O", 0.0785, 0.2579, 0.9602], ["O", 0.2307, 0.2972, 0.8832], ["O", 0.0041, 0.9061, 0.5976], ["O", 0.2936, 0.5159, 0.6428], ["O", 0.8028, 0.8169, 0.8997], ["O", 0.1791, 0.2541, 0.4737], ["Zr", 0.8691, 0.5105, 0.526], ["Si", 0.1451, 0.2226, 0.6197], ["Zr", 0.9043, 0.0144, 0.6288], ["O", 0.2005, 0.075, 0.5417], ["O", 0.7411, 0.5685, 0.9516], ["O", 0.1209, 0.6225, 0.4347], ["Zr", 0.3157, 0.3975, 0.6939], ["O", 0.4003, 0.3947, 0.7622], ["O", 0.6407, 0.1253, 0.9774], ["O", 0.6621, 0.026, 0.8066], ["O", 0.7969, 0.7602, 0.6271], ["O", 0.3981, 0.9311, 0.5376], ["Zr", 0.5548, 0.6048, 0.6879], ["O", 0.965, 0.7732, 0.9587], ["O", 0.9018, 0.4115, 0.762], ["Zr", 0.0171, 0.3966, 0.7044]]}, "structure_after_r2scan_melt": {"lattice_angstrom": [[10.88, 0.0, 0.0], [0.0, 10.88, 0.0], [0.0, 0.0, 32.104]], "sites_fractional": [["Si", 0.9951, 0.9797, 0.4237], ["Si", 0.263, 0.2613, 0.4204], ["Si", 0.027, 0.5225, 0.4287], ["Si", 0.2354, 0.7233, 0.4191], ["Si", 0.5222, 0.0227, 0.4239], ["Si", 0.7303, 0.2265, 0.4247], ["Si", 0.471, 0.4666, 0.4288], ["Si", 0.7796, 0.7687, 0.4285], ["Si", 0.119, 0.3759, 0.3826], ["Si", 0.3793, 0.123, 0.3805], ["Si", 0.1281, 0.869, 0.38], ["Si", 0.3799, 0.6134, 0.3825], ["Si", 0.6229, 0.3735, 0.3849], ["Si", 0.8778, 0.121, 0.3836], ["Si", 0.6293, 0.8715, 0.3861], ["Si", 0.8794, 0.6234, 0.3851], ["Si", 0.9968, 0.2494, 0.3401], ["Si", 0.2505, 0.0002, 0.3395], ["Si", 0.9991, 0.7484, 0.3382], ["Si", 0.2473, 0.4944, 0.3383], ["Si", 0.5027, 0.2543, 0.3389], ["Si", 0.7496, 0.9965, 0.34], ["Si", 0.5008, 0.7503, 0.3416], ["Si", 0.7483, 0.5007, 0.3425], ["Si", 0.125, 0.125, 0.2965], ["Si", 0.375, 0.375, 0.2965], ["Si", 0.125, 0.625, 0.2965], ["Si", 0.375, 0.875, 0.2965], ["Si", 0.625, 0.125, 0.2965], ["Si", 0.875, 0.375, 0.2965], ["Si", 0.625, 0.625, 0.2965], ["Si", 0.875, 0.875, 0.2965], ["Si", 0.0, 0.0, 0.2542], ["Si", 0.25, 0.25, 0.2542], ["Si", 0.0, 0.5, 0.2542], ["Si", 0.25, 0.75, 0.2542], ["Si", 0.5, 0.0, 0.2542], ["Si", 0.75, 0.25, 0.2542], ["Si", 0.5, 0.5, 0.2542], ["Si", 0.75, 0.75, 0.2542], ["Si", 0.125, 0.375, 0.2118], ["Si", 0.375, 0.125, 0.2118], ["Si", 0.125, 0.875, 0.2118], ["Si", 0.375, 0.625, 0.2118], ["Si", 0.625, 0.375, 0.2118], ["Si", 0.875, 0.125, 0.2118], ["Si", 0.625, 0.875, 0.2118], ["Si", 0.875, 0.625, 0.2118], ["Si", 0.0, 0.25, 0.1694], ["Si", 0.25, 0.0, 0.1694], ["Si", 0.0, 0.75, 0.1694], ["Si", 0.25, 0.5, 0.1694], ["Si", 0.5, 0.25, 0.1694], ["Si", 0.75, 0.0, 0.1694], ["Si", 0.5, 0.75, 0.1694], ["Si", 0.75, 0.5, 0.1694], ["Si", 0.125, 0.125, 0.1271], ["Si", 0.375, 0.375, 0.1271], ["Si", 0.125, 0.625, 0.1271], ["Si", 0.375, 0.875, 0.1271], ["Si", 0.625, 0.125, 0.1271], ["Si", 0.875, 0.375, 0.1271], ["Si", 0.625, 0.625, 0.1271], ["Si", 0.875, 0.875, 0.1271], ["Si", 0.0031, 0.998, 0.0837], ["Si", 0.2509, 0.2514, 0.0832], ["Si", 0.9994, 0.502, 0.0835], ["Si", 0.2501, 0.7479, 0.085], ["Si", 0.5018, 0.0023, 0.083], ["Si", 0.7507, 0.2503, 0.0852], ["Si", 0.4995, 0.4989, 0.0845], ["Si", 0.7507, 0.7496, 0.0839], ["Si", 0.1271, 0.3764, 0.0401], ["Si", 0.3822, 0.1317, 0.0402], ["Si", 0.1316, 0.8814, 0.0391], ["Si", 0.3743, 0.6243, 0.0411], ["Si", 0.6343, 0.3821, 0.0439], ["Si", 0.8745, 0.1223, 0.0418], ["Si", 0.6261, 0.8714, 0.0409], ["Si", 0.8793, 0.6306, 0.0394], ["Si", 0.977, 0.2679, 0.0009], ["Si", 0.2829, 0.9855, 0.9981], ["Si", 0.0244, 0.7354, 0.9966], ["Si", 0.2284, 0.5222, 0.9976], ["Si", 0.5356, 0.2394, 0.0011], ["Si", 0.7299, 0.0195, 0.0], ["Si", 0.4784, 0.7675, 0.9994], ["Si", 0.7794, 0.4807, 0.0003], ["Zr", 0.4513, 0.358, 0.6793], ["Zr", 0.7586, 0.4999, 0.7493], ["Si", 0.2789, 0.4346, 0.9038], ["O", 0.2697, 0.0731, 0.8666], ["Zr", 0.2973, 0.2364, 0.5771], ["O", 0.4529, 0.9773, 0.4662], ["O", 0.9479, 0.9817, 0.5519], ["O", 0.9782, 0.4588, 0.56], ["O", 0.3347, 0.6928, 0.6784], ["O", 0.7542, 0.7733, 0.9098], ["O", 0.2116, 0.3048, 0.9061], ["O", 0.1297, 0.0488, 0.6226], ["O", 0.4144, 0.7964, 0.5987], ["Si", 0.5235, 0.3124, 0.905], ["Zr", 0.0975, 0.5619, 0.5296], ["Si", 0.2137, 0.1486, 0.826], ["Zr", 0.6416, 0.6361, 0.9161], ["O", 0.4533, 0.5753, 0.5547], ["O", 0.0748, 0.8054, 0.7021], ["O", 0.0217, 0.1999, 0.9583], ["Zr", 0.8291, 0.8065, 0.7871], ["O", 0.6534, 0.8252, 0.8046], ["Zr", 0.997, 0.1451, 0.576], ["O", 0.8617, 0.3747, 0.724], ["Zr", 0.9207, 0.0706, 0.84], ["O", 0.1766, 0.7713, 0.8634], ["O", 0.4267, 0.4185, 0.8933], ["O", 0.0006, 0.2226, 0.5129], ["Zr", 0.3456, 0.6348, 0.6118], ["O", 0.1771, 0.7974, 0.6139], ["O", 0.8098, 0.2332, 0.5625], ["O", 0.1927, 0.535, 0.7683], ["O", 0.4142, 0.5052, 0.8104], ["O", 0.9865, 0.4778, 0.4763], ["Si", 0.7175, 0.9195, 0.9102], ["Zr", 0.2948, 0.9287, 0.5844], ["Zr", 0.2476, 0.6559, 0.8233], ["O", 0.6591, 0.002, 0.6021], ["O", 0.628, 0.1217, 0.4377], ["O", 0.5692, 0.3055, 0.731], ["O", 0.8994, 0.1675, 0.6301], ["O", 0.3851, 0.0839, 0.5889], ["Zr", 0.5122, 0.6726, 0.7051], ["O", 0.6588, 0.5351, 0.693], ["O", 0.521, 0.307, 0.9561], ["O", 0.8298, 0.2269, 0.8405], ["O", 0.5224, 0.7018, 0.9561], ["O", 0.6141, 0.7723, 0.666], ["Zr", 0.6835, 0.492, 0.6331], ["O", 0.1145, 0.5521, 0.6711], ["O", 0.5777, 0.0608, 0.7402], ["O", 0.4956, 0.502, 0.4786], ["O", 0.3936, 0.3435, 0.5394], ["Si", 0.7184, 0.0293, 0.7229], ["Zr", 0.0543, 0.886, 0.6459], ["O", 0.9603, 0.9591, 0.79], ["O", 0.2065, 0.2084, 0.4637], ["O", 0.4382, 0.7278, 0.8183], ["O", 0.2263, 0.5249, 0.8686], ["O", 0.7245, 0.4954, 0.5247], ["O", 0.6517, 0.343, 0.8811], ["O", 0.2407, 0.0388, 0.9525], ["O", 0.7715, 0.155, 0.7506], ["O", 0.8904, 0.8798, 0.4448], ["Zr", 0.8922, 0.8469, 0.5148], ["O", 0.3077, 0.7881, 0.4559], ["O", 0.0262, 0.0998, 0.7152], ["O", 0.5683, 0.921, 0.907], ["O", 0.9148, 0.7645, 0.8407], ["O", 0.7408, 0.0936, 0.6779], ["Zr", 0.0458, 0.4401, 0.6259], ["Zr", 0.716, 0.1628, 0.6145], ["O", 0.0614, 0.3032, 0.6716], ["O", 0.0136, 0.7237, 0.5272], ["O", 0.0776, 0.1778, 0.8449], ["Zr", 0.4458, 0.0144, 0.8739], ["O", 0.1239, 0.6252, 0.99], ["O", 0.4657, 0.5126, 0.6409], ["O", 0.1923, 0.773, 0.7723], ["O", 0.779, 0.9028, 0.7329], ["O", 0.3669, 0.3605, 0.4328], ["O", 0.181, 0.1078, 0.5395], ["Si", 0.4009, 0.8521, 0.4889], ["O", 0.3279, 0.2697, 0.6403], ["O", 0.8548, 0.6494, 0.7594], ["O", 0.4732, 0.8138, 0.7445], ["O", 0.2024, 0.0567, 0.7874], ["O", 0.2868, 0.2695, 0.8111], ["O", 0.2773, 0.489, 0.9517], ["O", 0.3828, 0.8782, 0.9858], ["Zr", 0.3189, 0.3993, 0.7686], ["O", 0.7897, 0.29, 0.4654], ["O", 0.6663, 0.6421, 0.596], ["Si", 0.6211, 0.1945, 0.7588], ["O", 0.0553, 0.0215, 0.4696], ["O", 0.6102, 0.3116, 0.6379], ["Si", 0.5098, 0.8451, 0.792], ["O", 0.7561, 0.7208, 0.4757], ["Si", 0.5293, 0.5997, 0.8134], ["O", 0.7311, 0.4242, 0.8051], ["Zr", 0.1946, 0.1667, 0.6799], ["O", 0.4911, 0.1764, 0.8884], ["Si", 0.3992, 0.4827, 0.5194], ["Zr", 0.0164, 0.8094, 0.8881], ["O", 0.8834, 0.8437, 0.632], ["Zr", 0.6361, 0.658, 0.5297], ["O", 0.5136, 0.7648, 0.5004], ["Si", 0.7077, 0.3067, 0.8349], ["O", 0.2295, 0.0021, 0.6996], ["O", 0.7819, 0.9877, 0.8706], ["O", 0.4029, 0.4975, 0.7194], ["O", 0.8595, 0.4482, 0.634], ["O", 0.1211, 0.2869, 0.5925], ["Zr", 0.1355, 0.14, 0.915], ["O", 0.7259, 0.5267, 0.9549], ["O", 0.5913, 0.6037, 0.7677], ["O", 0.1869, 0.5508, 0.5895], ["O", 0.4596, 0.968, 0.8151], ["O", 0.991, 0.7732, 0.9491], ["O", 0.2606, 0.5181, 0.5053], ["Zr", 0.8534, 0.368, 0.5171], ["Si", 0.1132, 0.1403, 0.4948], ["Zr", 0.7092, 0.8268, 0.616], ["O", 0.7472, 0.8066, 0.5495], ["O", 0.8814, 0.3768, 0.9875], ["O", 0.1257, 0.6346, 0.4398], ["Zr", 0.1858, 0.6536, 0.7142], ["O", 0.3091, 0.2751, 0.7176], ["O", 0.6261, 0.1227, 0.9907], ["O", 0.6052, 0.5953, 0.8557], ["O", 0.0196, 0.9943, 0.8905], ["O", 0.3117, 0.8909, 0.5265], ["Zr", 0.1246, 0.9425, 0.7494], ["O", 0.7722, 0.9735, 0.9537], ["O", 0.6082, 0.221, 0.8083], ["Zr", 0.9022, 0.2194, 0.6955]]}, "structure_after_r2scan": {"lattice_angstrom": [[10.88, 0.0, 0.0], [0.0, 10.88, 0.0], [0.0, 0.0, 32.104]], "sites_fractional": [["Si", 0.988, 0.9841, 0.4249], ["Si", 0.2608, 0.2628, 0.4201], ["Si", 0.0225, 0.5255, 0.4281], ["Si", 0.2329, 0.7244, 0.4196], ["Si", 0.519, 0.0274, 0.4238], ["Si", 0.7254, 0.2318, 0.425], ["Si", 0.4673, 0.4675, 0.4276], ["Si", 0.7772, 0.7741, 0.4307], ["Si", 0.1186, 0.3786, 0.3828], ["Si", 0.3749, 0.1239, 0.3801], ["Si", 0.1243, 0.8733, 0.3817], ["Si", 0.3748, 0.6141, 0.3815], ["Si", 0.621, 0.3759, 0.3842], ["Si", 0.8734, 0.1254, 0.3842], ["Si", 0.6276, 0.8742, 0.3865], ["Si", 0.8749, 0.628, 0.3861], ["Si", 0.9975, 0.2495, 0.3402], ["Si", 0.2491, 0.9984, 0.3389], ["Si", 0.9974, 0.7486, 0.3395], ["Si", 0.2475, 0.4963, 0.3383], ["Si", 0.4998, 0.2525, 0.3388], ["Si", 0.7501, 0.9975, 0.3405], ["Si", 0.5016, 0.7486, 0.3414], ["Si", 0.7492, 0.5015, 0.3416], ["Si", 0.125, 0.125, 0.2965], ["Si", 0.375, 0.375, 0.2965], ["Si", 0.125, 0.625, 0.2965], ["Si", 0.375, 0.875, 0.2965], ["Si", 0.625, 0.125, 0.2965], ["Si", 0.875, 0.375, 0.2965], ["Si", 0.625, 0.625, 0.2965], ["Si", 0.875, 0.875, 0.2965], ["Si", 0.0, 0.0, 0.2542], ["Si", 0.25, 0.25, 0.2542], ["Si", 0.0, 0.5, 0.2542], ["Si", 0.25, 0.75, 0.2542], ["Si", 0.5, 0.0, 0.2542], ["Si", 0.75, 0.25, 0.2542], ["Si", 0.5, 0.5, 0.2542], ["Si", 0.75, 0.75, 0.2542], ["Si", 0.125, 0.375, 0.2118], ["Si", 0.375, 0.125, 0.2118], ["Si", 0.125, 0.875, 0.2118], ["Si", 0.375, 0.625, 0.2118], ["Si", 0.625, 0.375, 0.2118], ["Si", 0.875, 0.125, 0.2118], ["Si", 0.625, 0.875, 0.2118], ["Si", 0.875, 0.625, 0.2118], ["Si", 0.0, 0.25, 0.1694], ["Si", 0.25, 0.0, 0.1694], ["Si", 0.0, 0.75, 0.1694], ["Si", 0.25, 0.5, 0.1694], ["Si", 0.5, 0.25, 0.1694], ["Si", 0.75, 0.0, 0.1694], ["Si", 0.5, 0.75, 0.1694], ["Si", 0.75, 0.5, 0.1694], ["Si", 0.125, 0.125, 0.1271], ["Si", 0.375, 0.375, 0.1271], ["Si", 0.125, 0.625, 0.1271], ["Si", 0.375, 0.875, 0.1271], ["Si", 0.625, 0.125, 0.1271], ["Si", 0.875, 0.375, 0.1271], ["Si", 0.625, 0.625, 0.1271], ["Si", 0.875, 0.875, 0.1271], ["Si", 0.0028, 0.9978, 0.0829], ["Si", 0.2517, 0.2486, 0.0829], ["Si", 0.0018, 0.5003, 0.0836], ["Si", 0.2488, 0.7527, 0.0834], ["Si", 0.4997, 0.0012, 0.0831], ["Si", 0.7509, 0.2488, 0.086], ["Si", 0.5012, 0.5011, 0.0839], ["Si", 0.7511, 0.7487, 0.0827], ["Si", 0.1277, 0.3735, 0.0404], ["Si", 0.3801, 0.1311, 0.0378], ["Si", 0.1309, 0.8815, 0.0369], ["Si", 0.3734, 0.6237, 0.0415], ["Si", 0.6362, 0.3811, 0.0433], ["Si", 0.8709, 0.1212, 0.043], ["Si", 0.6246, 0.874, 0.04], ["Si", 0.8805, 0.6277, 0.0391], ["Si", 0.98, 0.2608, 0.0028], ["Si", 0.2849, 0.9827, 0.9935], ["Si", 0.0268, 0.7323, 0.9964], ["Si", 0.2312, 0.5208, 0.9982], ["Si", 0.5348, 0.2433, 0.0008], ["Si", 0.7259, 0.0236, 0.9988], ["Si", 0.4787, 0.7651, 0.9997], ["Si", 0.7843, 0.4733, 0.9985], ["Zr", 0.4389, 0.3854, 0.68], ["Zr", 0.7317, 0.5076, 0.7507], ["Si", 0.263, 0.4354, 0.9046], ["O", 0.2652, 0.0999, 0.8666], ["Zr", 0.2946, 0.2425, 0.5781], ["O", 0.4473, 0.9804, 0.4651], ["O", 0.9409, 0.9972, 0.553], ["O", 0.9766, 0.4707, 0.5578], ["O", 0.3247, 0.7302, 0.6867], ["O", 0.765, 0.7739, 0.9109], ["O", 0.1762, 0.3161, 0.9084], ["O", 0.1177, 0.0726, 0.623], ["O", 0.3901, 0.8001, 0.6005], ["Si", 0.5092, 0.3055, 0.9071], ["Zr", 0.0969, 0.5737, 0.5256], ["Si", 0.2041, 0.1603, 0.8248], ["Zr", 0.6473, 0.6366, 0.917], ["O", 0.4729, 0.5736, 0.5524], ["O", 0.0579, 0.8081, 0.7068], ["O", 0.0337, 0.1799, 0.9643], ["Zr", 0.8111, 0.813, 0.789], ["O", 0.6407, 0.8336, 0.8114], ["Zr", 0.9902, 0.16, 0.5765], ["O", 0.84, 0.3943, 0.7202], ["Zr", 0.9087, 0.0811, 0.8395], ["O", 0.1586, 0.7823, 0.865], ["O", 0.3997, 0.3906, 0.8903], ["O", 0.9979, 0.2327, 0.5132], ["Zr", 0.3023, 0.6578, 0.6239], ["O", 0.1588, 0.8174, 0.6169], ["O", 0.8045, 0.248, 0.5635], ["O", 0.1735, 0.548, 0.7724], ["O", 0.3936, 0.5148, 0.8126], ["O", 0.9843, 0.4837, 0.4759], ["Si", 0.7163, 0.9174, 0.9097], ["Zr", 0.2812, 0.9357, 0.5826], ["Zr", 0.2317, 0.6653, 0.8257], ["O", 0.656, 0.0171, 0.6035], ["O", 0.6236, 0.1268, 0.439], ["O", 0.5618, 0.3388, 0.7346], ["O", 0.8915, 0.1895, 0.6321], ["O", 0.377, 0.0869, 0.5903], ["Zr", 0.5025, 0.7057, 0.7105], ["O", 0.6361, 0.5561, 0.6939], ["O", 0.5116, 0.3202, 0.9575], ["O", 0.8091, 0.2299, 0.8445], ["O", 0.5296, 0.6958, 0.9579], ["O", 0.5997, 0.8003, 0.6703], ["Zr", 0.6865, 0.5117, 0.6359], ["O", 0.1404, 0.5727, 0.6658], ["O", 0.5594, 0.0899, 0.7397], ["O", 0.4944, 0.5021, 0.4768], ["O", 0.3895, 0.3486, 0.5397], ["Si", 0.7012, 0.0527, 0.7251], ["Zr", 0.0519, 0.9124, 0.6527], ["O", 0.9505, 0.9641, 0.791], ["O", 0.2008, 0.2108, 0.4634], ["O", 0.4209, 0.7357, 0.8231], ["O", 0.2158, 0.5388, 0.8721], ["O", 0.7273, 0.5057, 0.5285], ["O", 0.6327, 0.3503, 0.8828], ["O", 0.2621, 0.0337, 0.9446], ["O", 0.7566, 0.1755, 0.7533], ["O", 0.8836, 0.8852, 0.4455], ["Zr", 0.8881, 0.8569, 0.5177], ["O", 0.3146, 0.7799, 0.4566], ["O", 0.0186, 0.1237, 0.7193], ["O", 0.5681, 0.9134, 0.9077], ["O", 0.9061, 0.7551, 0.8393], ["O", 0.7352, 0.1122, 0.6798], ["Zr", 0.0462, 0.4589, 0.622], ["Zr", 0.7099, 0.1816, 0.6156], ["O", 0.0567, 0.3202, 0.6722], ["O", 0.0193, 0.7396, 0.5241], ["O", 0.0658, 0.1846, 0.8437], ["Zr", 0.4172, 0.0063, 0.8891], ["O", 0.1257, 0.6223, 0.9889], ["O", 0.4315, 0.5309, 0.6418], ["O", 0.1904, 0.7865, 0.7738], ["O", 0.7564, 0.925, 0.7379], ["O", 0.3665, 0.3587, 0.4346], ["O", 0.1748, 0.1156, 0.5401], ["Si", 0.3996, 0.8563, 0.4889], ["O", 0.3232, 0.2805, 0.6414], ["O", 0.828, 0.6593, 0.758], ["O", 0.4695, 0.8396, 0.7525], ["O", 0.2043, 0.0624, 0.7876], ["O", 0.2639, 0.2864, 0.8102], ["O", 0.2833, 0.4867, 0.9522], ["O", 0.3829, 0.8715, 0.9825], ["Zr", 0.3025, 0.4151, 0.7689], ["O", 0.7799, 0.2986, 0.4657], ["O", 0.6616, 0.6592, 0.6013], ["Si", 0.6065, 0.2203, 0.7607], ["O", 0.0479, 0.0283, 0.4701], ["O", 0.6098, 0.3342, 0.6383], ["Si", 0.4975, 0.8591, 0.8013], ["O", 0.7539, 0.731, 0.4786], ["Si", 0.509, 0.6075, 0.8171], ["O", 0.723, 0.4303, 0.8078], ["Zr", 0.1863, 0.187, 0.6809], ["O", 0.4941, 0.1606, 0.8981], ["Si", 0.4035, 0.487, 0.5192], ["Zr", 0.9932, 0.8164, 0.8885], ["O", 0.8769, 0.8737, 0.639], ["Zr", 0.6327, 0.6638, 0.5337], ["O", 0.5154, 0.7804, 0.5045], ["Si", 0.6904, 0.3149, 0.8372], ["O", 0.1951, 0.0032, 0.6963], ["O", 0.7817, 0.9784, 0.8694], ["O", 0.381, 0.5211, 0.7219], ["O", 0.8642, 0.4839, 0.6345], ["O", 0.1189, 0.3047, 0.5914], ["Zr", 0.1274, 0.1425, 0.9133], ["O", 0.7332, 0.5226, 0.9537], ["O", 0.5735, 0.6162, 0.7717], ["O", 0.1752, 0.5691, 0.586], ["O", 0.4439, 0.9694, 0.8291], ["O", 0.9934, 0.7771, 0.9497], ["O", 0.266, 0.5306, 0.5063], ["Zr", 0.8494, 0.3784, 0.5171], ["Si", 0.1075, 0.1465, 0.4953], ["Zr", 0.7063, 0.847, 0.6203], ["O", 0.7507, 0.8133, 0.555], ["O", 0.8833, 0.3658, 0.9858], ["O", 0.1254, 0.6337, 0.4399], ["Zr", 0.1781, 0.6669, 0.7187], ["O", 0.299, 0.2908, 0.7193], ["O", 0.6256, 0.1303, 0.9875], ["O", 0.5859, 0.599, 0.8594], ["O", 0.012, 0.0022, 0.8894], ["O", 0.303, 0.8958, 0.5244], ["Zr", 0.1112, 0.9512, 0.7521], ["O", 0.7699, 0.978, 0.9526], ["O", 0.5862, 0.2365, 0.8102], ["Zr", 0.8951, 0.2373, 0.6965]]}, "definitions": "The barrier for holes is the channel's valence edge less the insulator's, and that for electrons is the insulator's conduction edge less the channel's. By our own rule, the glass's valence edge passes over one filled level for every 20 anions, which in oxides usually puts it 0.2 to 0.7 eV under the highest, and with nitrogen can put it further. Its conduction edge passes over up to as many empty levels that are spread over fewer than ten atoms.", "run_times": ["r²SCAN and HSE06 on the channel's crystal in our DFT code (8 atoms): 26 s on 16 vCPUs (Intel Xeon).", "melt, quench and vibrations of the glass with PET-MAD, 6 runs (102 atoms): 1,764 to 1,959 s each on 4 vCPUs (AMD EPYC).", "r²SCAN relaxation of the glass in our DFT code, 6 runs (102 atoms): 129 to 312 s each on 16 vCPUs (AMD EPYC, Intel Xeon).", "levels of the glass in our DFT code, once with HSE06 and twice with dielectric-dependent PBE0, 6 runs (102 atoms): 191 to 314 s each on 16 vCPUs (AMD EPYC, Intel Xeon).", "melt and quench of the insulator on the channel with PET-MAD, 4 runs (224 atoms): 877 to 1,184 s each on 16 vCPUs (AMD EPYC).", "r²SCAN dynamics of the stack in our DFT code, 156 runs (224 atoms): 461 to 2,457 s each on 16 vCPUs (AMD EPYC, Intel Xeon).", "r²SCAN relaxation of the stack in our DFT code, 8 runs (224 atoms): 127 to 211 s each on 16 vCPUs (AMD EPYC)."]}